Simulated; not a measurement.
{"formula": "BaO", "space_group": "Fm-3m", "property": "the thermal expansion, the Grüneisen parameter, and the volume and bulk modulus when warm", "method": {"name": "quasi-harmonic phonons, starting from the crystal as relaxed in r²SCAN", "program": "The DFT code; the learned potential PET-OMAD; the learned potential PET-MAD; the learned potential PET-OMat", "settings": {"functional": "r2SCAN", "axes": false}, "run_in": "r²SCAN", "by_quantity": ["bulk modulus: r²SCAN, Reuss's bound at 300 K", "Grüneisen parameter, linear thermal expansion: r²SCAN, quasi-harmonic to first order, at 300 K", "heat capacity: r²SCAN, quasi-harmonic to first order, at constant pressure, with the electrons' part, if any, at 300 K", "mean linear thermal expansion: r²SCAN, quasi-harmonic to first order"], "in_general": "Phonons at a few wavevectors are calculated with the crystal pulled and pushed, after relaxing it in the chosen functional. Grüneisen's relation gives the expansion, at the volume of 0 K. Further anharmonicity and magnetic disorder are left out. For 50 simple crystals at 300 K, PBEsol and r²SCAN were typically 5–10% off measurement, and one time in ten a quarter off (Adachi, 2009; Corruccini and Gniewek, 1961; others). The DFT code gives the forces and stresses. Our own scripts take the compliance and the phonons by finite differences, and sum over the modes. Learned potentials, on structures that they relaxed, usually guide the choice of wavevectors and swelling.", "caveats": ["Learned potentials only chose its wavevectors and screened its stability.", "Here the full approximation takes each frequency as a straight line in the strain. In our test on seven cubic crystals, a fifth to a third of its rise over the first-order value came from that simplification.", "This first-order formula was chosen here over the full quasi-harmonic one because it matched measured expansions better, and this crystal may have been among those compared."]}, "caution": "Some of these results are doubtful; see the notes after them.", "values": {"mean_linear_thermal_expansion_at_300_K_by_r²SCAN_in_10⁻⁶/K": 15.2, "mean_linear_thermal_expansion_from_300_to_1000_K_by_r²SCAN_in_10⁻⁶/K": 15.7, "mean_Grüneisen_parameter_at_300_K_by_r²SCAN": 1.86, "thermal_pressure_coefficient_at_300_K_by_r²SCAN_in_MPa/K": 3.39, "Reuss_bulk_modulus_at_300_K_by_r²SCAN_in_GPa": "71.5 (and 75.9 at 0 K without vibrations)", "heat_capacity_at_constant_pressure_at_300_K_by_r²SCAN_in_J/(K·mol_of_atoms)": 24.1, "volume_at_300_K_with_vibrations_by_r²SCAN_in_Å³_per_atom": "21.62 (and 21.30 without them)", "mean_linear_thermal_expansion_at_300_K_in_the_full_quasi-harmonic_approximation_by_r²SCAN_in_10⁻⁶/K": 16.7, "share_of_the_positive_part_of_the_expansion_at_300_K_that_modes_with_a_negative_Grüneisen_parameter_cancel_by_r²SCAN_in_%": 0}, "structure": {"cell": {"a": 5.544}, "sites": [["Ba", "4a", 0, 0, 0], ["O", "4b", 0.5, 0.5, 0.5]], "relaxed_in": "r²SCAN", "starting_structure": "a measured one from the Crystallography Open Database"}, "notes_on_the_results": {"notes": ["Thermal expansion, quasi-harmonic to first order, in the DFT code with r²SCAN. The phonons are frozen waves at 5 special wavevectors, in supercells of up to 8 atoms, with the crystal pulled and pushed by up to 0.8%. The wavevectors were chosen by the learned potentials PET-OMAD and PET-MAD, which give 19.1 and 13.0 × 10⁻⁶/K for the mean coefficient, on structures that the potentials relaxed and DFT didn't. In our tests such a set typically missed a denser one's mean coefficient by 1%, and one time in ten by 4%.", "At 300 K the mean linear coefficient is 15.2 × 10⁻⁶/K. The mean coefficient is 11.2 at 100 K, 14.4 at 200 K, 15.5 at 400 K, 15.7 at 500 K, 15.8 at 700 K and 15.9 at 1000 K, and averages 15.7 from 300 to 1000 K. By 1300 K its mean length has changed by over 1.7%, beyond which this first-order theory isn't trusted. At face value, and if the crystal stays solid, it gives 15.9 at 1300 K. The modes and the stiffness are kept as at 0 K, so a real crystal's coefficient usually rises further when hot.", "At 300 K the coefficient is the mean Grüneisen parameter, 1.86, times the heat capacity, 1.82 J/(K cm³), over three times the bulk modulus, 74.5 GPa by Reuss's bound, all at the volume that zero-point motion gives at 0 K. The first two multiply to the thermal pressure coefficient, by which the pressure rises at fixed volume: 3.39 MPa/K. The full quasi-harmonic approximation, which lets the crystal soften as it swells, gives 16.7 × 10⁻⁶/K, and in insulators tends to overshoot. Here the full approximation takes each frequency as a straight line in the strain. In our test on seven cubic crystals, a fifth to a third of its rise over the first-order value came from that simplification.", "The lower half of the modes, at 91 cm⁻¹ on average and with 90% of their kinetic energy on Ba, have a Grüneisen parameter of 2.03, and add 8.7 × 10⁻⁶/K to the mean coefficient. For the upper half (225 cm⁻¹, 90% on O) those are 1.67 and 6.5. In our test, a finer set of wavevectors typically moved such a parameter by under 0.1, but by up to 0.4, and a frequency by up to 6%. Modes with a negative Grüneisen parameter cancel under 1% of what the rest adds.", "Zero-point motion changes the static crystal's volume by +0.50%, and warming to 300 K by a further +1.01%, which makes 21.62 Å³ per atom. That takes the bulk modulus from the static crystal's 75.9 GPa to 71.5. The heat capacity at 300 K is 23.5 J/(K·mol of atoms) at constant volume, and 24.1 at constant pressure.", "The calculated modes' frequencies follow, in cm⁻¹ at the volume of 0 K, with each one's Grüneisen parameter under an even pressure in brackets. At q = (1/4, 1/4, 1/4), which stands for 12.5% of the zone: 2 × 46 (2.95), 109 (0.98), 2 × 168 (2.91), 394 (1.08). At q = (1/2, 0, 0), which stands for 12.5% of the zone: 2 × 60 (−0.02), 107 (2.66), 2 × 132 (3.90), 341 (0.88). At q = (3/4, 1/4, 1/4), which stands for 37.5% of the zone: 72 (1.57), 90 (2.13), 134 (1.68), 176 (2.45), 192 (1.49), 305 (1.04). At q = (1/2, 1/2, 0), which stands for 25.0% of the zone: 59 (2.83), 91 (1.66), 131 (1.40), 167 (2.03), 202 (2.25), 351 (1.08). At W, which stands for 12.5% of the zone: 95 (1.44), 2 × 110 (2.80), 2 × 172 (0.57), 261 (1.56). Here q is in the reciprocal axes of the conventional cell.", "In DFT the crystal is stable at the wavevectors that were calculated, near the volume that zero-point motion gives it, and hasn't been tested elsewhere. It is stable throughout the zone in the learned potentials PET-OMAD, PET-MAD and PET-OMat, on structures that the potentials relaxed and DFT didn't. Left out are defects, melting and other changes of phase, and any anharmonicity beyond the modes' shift with strain."], "on_the_method": {"caveats": ["The wavevectors were chosen by the learned potentials PET-OMAD and PET-MAD, which give 19.1 and 13.0 × 10⁻⁶/K for the mean coefficient, on structures that the potentials relaxed and DFT didn't. In our tests such a set typically missed a denser one's mean coefficient by 1%, and one time in ten by 4%.", "For the upper half (225 cm⁻¹, 90% on O) those are 1.67 and 6.5. In our test, a finer set of wavevectors typically moved such a parameter by under 0.1, but by up to 0.4, and a frequency by up to 6%."]}}, "run_times": {"this_calculation": ["The learned potential PET-OMAD, relaxation, and quasi-harmonic phonons in supercells (2-atom unit cell): 28 s on 4 vCPUs (AMD EPYC).", "The learned potential PET-MAD, relaxation, and quasi-harmonic phonons in supercells (2-atom unit cell): 31 s on 4 vCPUs (AMD EPYC).", "The learned potential PET-OMat, relaxation, and quasi-harmonic phonons in supercells (2-atom unit cell): 24 s on 4 vCPUs (AMD EPYC).", "r²SCAN single point, 18 runs: from 1 s (2 atoms, 8×8×8 k-mesh) to 30 s (8 atoms, 128 k-points) on 4 vCPUs, summing to 4.5 min.", "Together these used 23 vCPU-minutes."]}}